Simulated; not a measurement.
{"series": "Responses to fields and strains: HfO2 with n Si on cation sites, in a cell of 32 formula units, as a (111) film at 0% strain", "what_changes": "the number n", "about": "These values are gathered from the members' own records, and the series may have further members that aren't given here. A pair of members is compared in the methods that have both. The methods disagree on it if two put it in opposite orders, each by more than any stated margin, and it's otherwise too close to tell if one is within that margin. Signs are counted likewise. A percentage is null where the mean size is within the margin. Agreement between methods doesn't show that they're right.", "quantities": [{"quantity": "the polar phase's static permittivity normal to the film", "methods_and_checks": ["DFT, for one domain at 0 K, from structures that the learned potential PET-MAD proposed. Each functional has its own relaxations. Against measurements, the static permittivity of stress-free cells in r²SCAN+rVV10 had errors of −31 to +145% (8 values) in HfO2 and its alloys and −11 to +27% (6 values) in ZrO2 and its alloys."], "members": [{"member": "n = 0 (Hf32O64)", "r²SCAN+rVV10": 21.0, "r²SCAN": 21.7, "PBEsol": 22.3, "LDA": 21.2}, {"member": "n = 2 (Hf30Si2O64)", "r²SCAN+rVV10": 23.7, "r²SCAN": 24.4, "PBEsol": 25.6, "LDA": 24.7}], "agreement": {"margin": 0.2, "all methods": {"on_each_member's_sign": {"agree": 2, "disagree": 0}, "on_each_pair's_order": {"agree": 1, "disagree": 0}}, "r²SCAN against r²SCAN+rVV10": {"on_each_member's_sign": {"agree": 2, "disagree": 0}, "on_each_pair's_order": {"agree": 1, "disagree": 0}, "mean_difference": 0.7, "mean_absolute_difference_as_percent_of_the_mean_size": 3.1, "mean_absolute_difference_in_changes_between_members_as_percent_of_their_mean_size": 0.0}, "PBEsol against r²SCAN+rVV10": {"on_each_member's_sign": {"agree": 2, "disagree": 0}, "on_each_pair's_order": {"agree": 1, "disagree": 0}, "mean_difference": 1.6, "mean_absolute_difference_as_percent_of_the_mean_size": 7.2, "mean_absolute_difference_in_changes_between_members_as_percent_of_their_mean_size": 22.2}, "LDA against r²SCAN+rVV10": {"on_each_member's_sign": {"agree": 2, "disagree": 0}, "on_each_pair's_order": {"agree": 1, "disagree": 0}, "mean_difference": 0.6, "mean_absolute_difference_as_percent_of_the_mean_size": 2.7, "mean_absolute_difference_in_changes_between_members_as_percent_of_their_mean_size": 29.6}}}, {"quantity": "the polar phase's e33, in C/m²", "methods_and_checks": ["DFT, for one domain at 0 K, from structures that the learned potential PET-MAD proposed. Each functional has its own relaxations. Signs are for an axis along the polarisation, as counted from the fluorite structure. This quantity wasn't checked against measurements in HfO2 or ZrO2."], "members": [{"member": "n = 0 (Hf32O64)", "r²SCAN+rVV10": -1.4, "r²SCAN": -1.28, "PBEsol": -1.34, "LDA": -1.47}, {"member": "n = 2 (Hf30Si2O64)", "r²SCAN+rVV10": -2.02, "r²SCAN": -2.17, "PBEsol": -1.92, "LDA": -1.89}], "agreement": {"margin": 0.015, "all methods": {"on_each_member's_sign": {"agree": 2, "disagree": 0}, "on_each_pair's_order": {"agree": 1, "disagree": 0}}, "r²SCAN against r²SCAN+rVV10": {"on_each_member's_sign": {"agree": 2, "disagree": 0}, "on_each_pair's_order": {"agree": 1, "disagree": 0}, "mean_difference": -0.015, "mean_absolute_difference_as_percent_of_the_mean_size": 7.9, "mean_absolute_difference_in_changes_between_members_as_percent_of_their_mean_size": 43.5}, "PBEsol against r²SCAN+rVV10": {"on_each_member's_sign": {"agree": 2, "disagree": 0}, "on_each_pair's_order": {"agree": 1, "disagree": 0}, "mean_difference": 0.08, "mean_absolute_difference_as_percent_of_the_mean_size": 4.7, "mean_absolute_difference_in_changes_between_members_as_percent_of_their_mean_size": 6.5}, "LDA against r²SCAN+rVV10": {"on_each_member's_sign": {"agree": 2, "disagree": 0}, "on_each_pair's_order": {"agree": 1, "disagree": 0}, "mean_difference": 0.03, "mean_absolute_difference_as_percent_of_the_mean_size": 5.8, "mean_absolute_difference_in_changes_between_members_as_percent_of_their_mean_size": 32.3}}}, {"quantity": "the polar phase's d33 with its plane clamped, in pm/V", "methods_and_checks": ["DFT, for one domain at 0 K, from structures that the learned potential PET-MAD proposed. Each functional has its own relaxations. Signs are for an axis along the polarisation, as counted from the fluorite structure. This quantity wasn't checked against measurements in HfO2 or ZrO2."], "members": [{"member": "n = 0 (Hf32O64)", "r²SCAN+rVV10": -1.78, "r²SCAN": -1.98, "PBEsol": -1.74, "LDA": -1.45}, {"member": "n = 2 (Hf30Si2O64)", "r²SCAN+rVV10": -2.74, "r²SCAN": -4.54, "PBEsol": -1.77, "LDA": -0.96}], "agreement": {"margin": 0.05, "all methods": {"on_each_member's_sign": {"agree": 2, "disagree": 0}, "on_each_pair's_order": {"agree": 0, "disagree": 1}}, "r²SCAN against r²SCAN+rVV10": {"on_each_member's_sign": {"agree": 2, "disagree": 0}, "on_each_pair's_order": {"agree": 1, "disagree": 0}, "mean_difference": -1.0, "mean_absolute_difference_as_percent_of_the_mean_size": 44.2, "mean_absolute_difference_in_changes_between_members_as_percent_of_their_mean_size": 166.7}, "PBEsol against r²SCAN+rVV10": {"on_each_member's_sign": {"agree": 2, "disagree": 0}, "on_each_pair's_order": {"agree": 0, "disagree": 0, "too_close_to_tell": 1}, "mean_difference": 0.505, "mean_absolute_difference_as_percent_of_the_mean_size": 22.3, "mean_absolute_difference_in_changes_between_members_as_percent_of_their_mean_size": 96.9}, "LDA against r²SCAN+rVV10": {"on_each_member's_sign": {"agree": 2, "disagree": 0}, "on_each_pair's_order": {"agree": 0, "disagree": 1}, "mean_difference": 1.06, "mean_absolute_difference_as_percent_of_the_mean_size": 46.7, "mean_absolute_difference_in_changes_between_members_as_percent_of_their_mean_size": 151.0}}}, {"quantity": "the tetragonal phase's static permittivity normal to the film, with its fourfold axis at about 55° to the film's normal", "methods_and_checks": ["DFT, for one domain at 0 K, from structures that the learned potential PET-MAD proposed. Each functional has its own relaxations. Against measurements, the static permittivity of stress-free cells in r²SCAN+rVV10 had errors of −31 to +145% (8 values) in HfO2 and its alloys and −11 to +27% (6 values) in ZrO2 and its alloys."], "members": [{"member": "n = 0 (Hf32O64)", "r²SCAN+rVV10": 99.1, "r²SCAN": 168.5, "PBEsol": 103.1, "LDA": 62.5}, {"member": "n = 2 (Hf30Si2O64)", "note": "In every method the tetragonal cell has distorted with the cell's own period, and only 43 to 53% of the Hf and Zr that could have eight bonds keep them. That can halve its permittivity. The tetragonal phase's ions don't respond linearly to fields of ±1 MV/cm in r²SCAN+rVV10, so its linear values may hold only for much smaller ones.", "r²SCAN+rVV10": 100.6, "r²SCAN": 40.9, "PBEsol": 56.4, "LDA": 49.2}], "agreement": {"margin": 0.6, "all methods": {"on_each_member's_sign": {"agree": 2, "disagree": 0}, "on_each_pair's_order": {"agree": 0, "disagree": 1}}, "r²SCAN against r²SCAN+rVV10": {"on_each_member's_sign": {"agree": 2, "disagree": 0}, "on_each_pair's_order": {"agree": 0, "disagree": 1}, "mean_difference": 4.85, "mean_absolute_difference_as_percent_of_the_mean_size": 64.6, "mean_absolute_difference_in_changes_between_members_as_percent_of_their_mean_size": 8606.7}, "PBEsol against r²SCAN+rVV10": {"on_each_member's_sign": {"agree": 2, "disagree": 0}, "on_each_pair's_order": {"agree": 0, "disagree": 1}, "mean_difference": -20.1, "mean_absolute_difference_as_percent_of_the_mean_size": 24.1, "mean_absolute_difference_in_changes_between_members_as_percent_of_their_mean_size": 3213.3}, "LDA against r²SCAN+rVV10": {"on_each_member's_sign": {"agree": 2, "disagree": 0}, "on_each_pair's_order": {"agree": 0, "disagree": 1}, "mean_difference": -44.0, "mean_absolute_difference_as_percent_of_the_mean_size": 44.1, "mean_absolute_difference_in_changes_between_members_as_percent_of_their_mean_size": 986.7}}}, {"quantity": "the monoclinic phase's static permittivity normal to the film, with its long axis (when stress-free) at about 55° to the film's normal, its twofold axis at about 55° to the film's normal and the normal within its acute angle", "methods_and_checks": ["DFT, for one domain at 0 K, from structures that the learned potential PET-MAD proposed. Each functional has its own relaxations. Against measurements, the static permittivity of stress-free cells in r²SCAN+rVV10 had errors of −31 to +145% (8 values) in HfO2 and its alloys and −11 to +27% (6 values) in ZrO2 and its alloys."], "members": [{"member": "n = 0 (Hf32O64)", "note": "In r²SCAN+rVV10, r²SCAN and LDA the monoclinic cell lies 25 to 27% of the way from the pure phase to the tetragonal phase, so its permittivity can be far from an undistorted one's.", "r²SCAN+rVV10": 20.1, "r²SCAN": 20.7, "PBEsol": 20.8, "LDA": 19.6}, {"member": "n = 2 (Hf30Si2O64)", "note": "In every method the monoclinic cell lies 26 to 32% of the way from the pure phase to the polar phase or the tetragonal phase, so its permittivity can be far from an undistorted one's.", "r²SCAN+rVV10": 19.9, "r²SCAN": 20.0, "PBEsol": 20.8, "LDA": 19.9}], "agreement": {"margin": 0.2, "all methods": {"on_each_member's_sign": {"agree": 2, "disagree": 0}, "on_each_pair's_order": {"agree": 0, "disagree": 1}}, "r²SCAN against r²SCAN+rVV10": {"on_each_member's_sign": {"agree": 2, "disagree": 0}, "on_each_pair's_order": {"agree": 0, "disagree": 0, "too_close_to_tell": 1}, "mean_difference": 0.35, "mean_absolute_difference_as_percent_of_the_mean_size": 1.7, "mean_absolute_difference_in_changes_between_members_as_percent_of_their_mean_size": 250.0}, "PBEsol against r²SCAN+rVV10": {"on_each_member's_sign": {"agree": 2, "disagree": 0}, "on_each_pair's_order": {"agree": 0, "disagree": 0, "too_close_to_tell": 1}, "mean_difference": 0.8, "mean_absolute_difference_as_percent_of_the_mean_size": 4.0, "mean_absolute_difference_in_changes_between_members_as_percent_of_their_mean_size": 100.0}, "LDA against r²SCAN+rVV10": {"on_each_member's_sign": {"agree": 2, "disagree": 0}, "on_each_pair's_order": {"agree": 0, "disagree": 0, "too_close_to_tell": 1}, "mean_difference": -0.25, "mean_absolute_difference_as_percent_of_the_mean_size": 1.2, "mean_absolute_difference_in_changes_between_members_as_percent_of_their_mean_size": 250.0}}}]}